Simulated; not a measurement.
{"formula": "GaH2P3O10·2H2O", "space_group": "P2/c", "property": "orbital make-up of the electronic states", "method": {"name": "r²SCAN+rVV10, with Löwdin's projections of the states", "program": "our DFT code", "known_error": "In our tests on 61 crystals, our DFT code and VASP agreed within 0.05 eV on a centre and 1 point on a share nine times in ten, but another choice of orbitals often changes a share by 10 to 60% of itself, and typically moves a centre by 0.1 eV, or by 0.3 for an early metal's d and 0.7 for a metal's p."}, "notes": ["Our DFT code projects the states on free atoms' orbitals, made orthogonal by Löwdin's method, and our own script averages over energy, so counts and shares are approximate.", "A shell's centre is the mean energy of the middle 80% of its filled states, over all its element's atoms, and its marks are the means around their 10% and 90% points. Its count includes its share of the bonds, so a formally empty shell has one too.", "What a shell has below the lowest energy that is counted, as in the 2s bands of N, O and F, is left out, so its count can be short.", "Energies are from the valence-band top, and states are counted down to −12 eV, or −17 for Ga 4s. A shell may have gaps between its marks, so its centre is a mean and needn't be a level. Weight in a distant band can pull a mark far out, and the centre too.", "The shares of the highest filled and the lowest empty state are means over any states that are degenerate with them. Those within 0.3 eV can differ, since a flatter band nearby can outweigh that state.", "The remaining notes are on the crystal's structure and ground state.", "The gap in r²SCAN+rVV10 is typically 20 to 30% too narrow, by our tests."], "caution": "Some of these results are doubtful; see the notes after them.", "values": {"filled_shells": {"Ga 4s": {"electrons_per_atom": 0.5, "centre_eV": -7.3, "lower_mark_eV": -9.0, "upper_mark_eV": -3.7}, "Ga 4p": {"electrons_per_atom": 0.8, "centre_eV": -5.09, "lower_mark_eV": -7.2, "upper_mark_eV": -2.1}, "H 1s": {"electrons_per_atom": 0.4, "centre_eV": -6.38, "lower_mark_eV": -7.7, "upper_mark_eV": -3.6}, "P 3p": {"electrons_per_atom": 1.1, "centre_eV": -5.43, "lower_mark_eV": -9.3, "upper_mark_eV": -2.1}, "O 2p": {"electrons_per_atom": 5.0, "centre_eV": -2.84, "lower_mark_eV": -7.1, "upper_mark_eV": -0.4}}, "shares_within_0.3_eV_of_the_valence_band_top_percent": {"O 2p": 97, "P 3p": 1, "the rest": 2}, "shares_within_0.3_eV_of_the_conduction_band_bottom_percent": {"H 1s": 21, "Ga 4s": 20, "O 2p": 6, "Ga 4p": 1, "P 3p": 1, "the rest": 51}, "shares_of_the_highest_filled_state_percent": {"O 2p": 98, "the rest": 1}, "shares_of_the_lowest_empty_state_percent": {"H 1s": 23, "Ga 4s": 20, "O 2p": 5, "the rest": 52}}, "structure": {"cell": {"a": 7.824, "b": 4.877, "c": 11.759, "beta": 96.44}, "sites": [["Ga", "2a", 0, 0, 0], ["H", "4g", 0.2996, 0.0918, 0.3728], ["H", "4g", 0.4773, 0.0459, 0.8615], ["H", "4g", 0.5048, 0.3777, 0.3647], ["P", "2e", 0, 0.7567, 0.25], ["P", "4g", 0.2263, 0.4924, 0.0965], ["O", "4g", 0.0773, 0.0833, 0.8517], ["O", "4g", 0.1449, 0.44, 0.7142], ["O", "4g", 0.1456, 0.3216, 0.5035], ["O", "4g", 0.1999, 0.1908, 0.0751], ["O", "4g", 0.4115, 0.1213, 0.3469], ["O", "4g", 0.4199, 0.4449, 0.6242]], "relaxed_in": "r²SCAN+rVV10", "starting_structure": "a calculated one from the Materials Cloud three-dimensional crystals database, as copied in the data set Massive Atomic Diversity"}, "ground_state": {"method": "r²SCAN+rVV10", "program": "our DFT code", "energy_above_hull_meV_per_atom": 9, "magnetic_order": "none"}, "notes_on_the_results": {"notes": ["The rest of the states lies in shells that aren't named, such as most elements' outer s, or in no orbital, as between the atoms. At the conduction-band bottom it is so large that the named shells are a poor description."]}, "run_times": {"this_property": ["Our DFT code, r²SCAN+rVV10 single point with density of states (44 atoms, 60 k-points, 420-point k-mesh for the density of states): 98 s on 16 vCPUs (AMD EPYC)."]}}